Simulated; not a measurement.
{"material": "LaSn₃ on GaN(10-10)", "family": "contacts to nitride semiconductors", "design": {"semiconductor": "GaN", "face": "(10-10)", "contact": "LaSn3"}, "name": "LaSn₃ on GaN(10-10)", "semiconductor": "GaN", "semiconductor_face": "(10-10)", "contact": "LaSn3", "contact_structure": "relaxed from COD 5910073", "contact_space_group": "Pm-3m", "spin": "none, so any magnetic order is left out", "terminating_element": null, "segregated_element": null, "method": "Periodic cells of alternating semiconductor and contact, each with two interfaces and its own orientation of the contact, which takes the strain. The learned potential PET-MAD chose each cell's endings and arrangement. Our DFT code then relaxed all but the semiconductor's middle in r²SCAN (PAW, 480 eV). A barrier joins r²SCAN's Fermi level to the bulk's HSE06 band edges through the electrostatic potential in that middle, with spin–orbit coupling in the valence edge. It and the interface energy are means of the cell's two interfaces. The interface energy is against the bulk semiconductor and the strained contact, whose strain energy is the learned potential's, at the chemical potentials given, which are in the middle of any range that is left free, and against the pure element for any added atoms. That with no reservoir has each cell at the potentials that favour it least, of those that the two crystals allow. A relaxation has settled once its forces are under 0.12 eV/Å and the next step promises under 0.03 eV, or once they are under 0.35 eV/Å and two steps have gained under 0.03 eV.", "check_against_measurements": {"summary": "This method failed its comparison with measurements on such contacts. Against published electron barriers of 13 contacts on GaN and AlN, it was 1.16 eV off (root mean square), though studies of n-type and p-type layers differ by more than that among themselves. Within one study, the difference between two contacts was 1.00 eV off, which is worse than the 0.42 eV of predicting none. AlGaN₂, BN, most compounds and interface energies are unchecked. That comparison came before the search was made to favour stoichiometric faces, and a rerun of most of its cases was still worse than predicting none. The calculated gaps of GaN and AlN are 3.15 and 5.61 eV, against a measured 3.43 (Liu et al., MRS Proceedings) and 6.02 (Physical Review B 82, 075208, 2010). So these values are this method's, and aren't known to be a real contact's.", "properties": {}}, "notes": ["with one cell, the barrier is that of the arrangement found, and another search could give a different one", "every interface is clean and at 0 K; the search lets the outer 3 to 4 Å of each crystal mix, which for a reactive metal can take up most or all of the contact, as that may be only 11 Å thick", "the search is short and can miss the lowest arrangement, and the barriers have no image lowering or band bending", "the k-mesh is shifted to leave out the zone's centre, so states at a band's very edge aren't sampled; a negative barrier means that the Fermi level lies in the band, and its size is rough", "VASP supplied the band edges' small steps from the k-mesh to the true extrema, and the spin–orbit shift", "in choosing the cells, any more or less N than a stoichiometric face has was priced at whichever end of the semiconductor's range of chemical potentials favours it least"], "electron_barrier_eV": 0.68, "hole_barrier_eV": 2.47, "hse06_band_gap_eV": 3.15, "interface_energy_J_per_m2": 0.83, "interface_energy_with_no_reservoir_J_per_m2": 1.76, "values_are": "means over the cells", "cells_without_a_result": 0, "barrier_standard_error_eV": 0.27, "barrier_standard_error_is": "from the 0.27 eV by which such a contact's cells usually scatter", "chemical_potentials_against_the_elements_eV": {"Ga": -0.65, "N": -0.65, "La": -1.31, "Sn": -0.44}, "cells": [{"contact_face": "(100)", "contact_strains_percent": [2.1, -6.0], "area_angstrom2": 66.2, "formula": "Ga64La14N65Sn26", "electron_barrier_eV": 0.68, "hole_barrier_eV": 2.47, "interface_energy_J_per_m2": 0.83, "k_mesh": [4, 4, 1], "largest_force_eV_per_angstrom": 0.08, "relaxation_settled": true, "thickest_mixed_layer_angstrom": 0.0, "contact_atoms": 40, "contact_atoms_over_3.6_angstrom_from_the_semiconductors": 29, "structure_from_the_learned_potential": {"lattice_angstrom": [[-6.377, 0.0, 0.0], [-3.188, -10.388, 0.0], [-3.09, -4.364, 39.359]], "species": ["Sn", "Sn", "Sn", "Sn", "Sn", "Sn", "Sn", "La", "La", "La", "La", "N", "N", "N", "Ga", "Ga", "Ga", "N", "N", "Ga", "N", "Ga", "N", "N", "N", "Ga", "Ga", "Ga", "N", "Ga", "Ga", "Ga", "Ga", "N", "N", "N", "N", "N", "N", "N", "Ga", "Ga", "Ga", "Ga", "Ga", "N", "Ga", "N", "Ga", "N", "Ga", "N", "Ga", "N", "Ga", "N", "Ga", "N", "Ga", "N", "Ga", "N", "Ga", "N", "Ga", "N", "Ga", "N", "Ga", "N", "Ga", "N", "Ga", "N", "Ga", "N", "Ga", "N", "Ga", "N", "Ga", "N", "Ga", "N", "Ga", "N", "Ga", "N", "Ga", "N", "Ga", "N", "Ga", "N", "Ga", "N", "Ga", "N", "Ga", "N", "Ga", "N", "Ga", "N", "Ga", "N", "Ga", "N", "Ga", "Ga", "Ga", "Ga", "N", "N", "N", "N", "N", "N", "Ga", "N", "Ga", "Ga", "Ga", "N", "Ga", "Ga", "Ga", "N", "N", "N", "Ga", "N", "N", "N", "Ga", "Ga", "Ga", "Ga", "N", "N", "La", "La", "La", "La", "Sn", "Sn", "Sn", "Sn", "Sn", "Sn", "Sn", "Sn", "Sn", "Sn", "La", "La", "La", "Sn", "Sn", "Sn", "Sn", "Sn", "Sn", "Sn", "Sn", "Sn", "La", "La", "La"], "cartesian_positions_angstrom": [[-8.123, -9.678, -15.058], [-1.59, -2.696, -14.981], [-4.9, -2.806, -14.966], [-4.923, -9.581, -14.852], [-4.863, -6.277, -14.733], [-8.006, -6.351, -14.666], [-3.332, -4.674, -12.547], [-3.318, -1.159, -12.52], [-3.169, -8.429, -12.231], [-6.318, -7.731, -11.992], [-6.482, -3.293, -12.019], [-7.744, -9.692, -11.876], [-1.58, -2.004, -10.286], [-4.806, -1.972, -10.272], [-1.587, 0.008, -10.224], [-4.738, -5.282, -10.148], [-1.667, -5.292, -10.146], [-4.793, -7.239, -10.112], [-7.957, -7.231, -10.12], [-4.781, -0.008, -10.064], [-6.386, -4.534, -9.327], [-3.191, -2.626, -9.312], [-3.199, -9.762, -9.208], [-3.199, -4.595, -9.181], [-6.354, -9.793, -9.159], [-6.376, -2.529, -9.176], [-3.187, -7.805, -9.125], [-6.378, -7.851, -9.059], [-3.188, -1.995, -7.427], [-6.38, -5.178, -7.383], [-3.192, -5.198, -7.332], [-3.177, -0.046, -7.333], [-6.382, 0.001, -7.334], [-6.38, -1.956, -7.36], [-3.188, -7.158, -7.323], [-6.377, -7.134, -7.31], [-1.588, -4.557, -6.455], [-4.796, -4.555, -6.455], [-7.965, -9.757, -6.44], [-4.784, -9.754, -6.43], [-1.609, -2.604, -6.45], [-4.769, -2.602, -6.452], [-7.972, -7.8, -6.402], [-4.78, -7.798, -6.401], [-1.591, -5.19, -4.591], [-7.972, -7.145, -4.592], [-4.786, -5.189, -4.592], [-4.782, -7.144, -4.592], [-7.971, -10.393, -4.587], [-4.781, -1.961, -4.618], [-4.782, -10.394, -4.582], [-1.597, -1.961, -4.618], [-3.188, -7.789, -3.682], [-3.188, -9.746, -3.682], [-6.377, -7.789, -3.682], [-6.377, -9.746, -3.682], [-6.377, -2.595, -3.682], [-6.377, -4.552, -3.682], [-3.188, -2.595, -3.682], [-3.188, -4.552, -3.682], [-6.377, -5.192, -1.841], [-6.377, -7.148, -1.841], [-3.188, -5.192, -1.841], [-3.188, -7.148, -1.841], [-6.377, -10.386, -1.841], [-3.188, -1.955, -1.841], [-3.188, -10.386, -1.841], [-6.377, -1.955, -1.841], [-7.971, -7.789, -0.92], [-7.971, -9.746, -0.92], [-4.783, -7.789, -0.92], [-4.783, -9.746, -0.92], [-4.783, -2.595, -0.92], [-4.783, -4.552, -0.92], [-1.594, -2.595, -0.92], [-1.594, -4.552, -0.92], [-4.783, -5.192, 0.92], [-4.783, -7.148, 0.92], [-1.594, -5.192, 0.92], [-7.971, -7.148, 0.92], [-4.783, -10.386, 0.92], [-1.594, -1.955, 0.92], [-7.971, -10.386, 0.92], [-4.783, -1.955, 0.92], [-6.377, -7.789, 1.841], [-6.377, -9.746, 1.841], [-3.188, -7.789, 1.841], [-3.188, -9.746, 1.841], [-3.188, -2.595, 1.841], [-3.188, -4.552, 1.841], [-6.377, -2.595, 1.841], [-6.377, -4.552, 1.841], [-3.188, -5.192, 3.682], [-3.188, -7.148, 3.682], [-6.377, -5.192, 3.682], [-6.377, -7.148, 3.682], [-3.188, -10.386, 3.682], [-6.377, -1.955, 3.682], [-6.377, -10.386, 3.682], [-3.188, -1.955, 3.682], [-4.782, -7.794, 4.586], [-4.781, -9.75, 4.62], [-7.971, -7.794, 4.586], [-7.973, -9.75, 4.62], [-1.598, -2.589, 4.592], [-1.594, -4.544, 4.589], [-4.778, -2.589, 4.591], [-4.783, -4.545, 4.589], [-7.971, -5.196, 6.396], [-4.782, -5.196, 6.396], [-4.793, 0.001, 6.453], [-1.582, 0.002, 6.453], [-7.975, -7.152, 6.44], [-4.778, -7.153, 6.44], [-4.771, -1.95, 6.455], [-1.604, -1.95, 6.455], [-3.189, -4.521, 7.302], [-6.377, -4.551, 7.311], [-6.376, -2.593, 7.328], [-6.377, -9.744, 7.375], [-6.376, -7.788, 7.338], [-3.187, -7.828, 7.34], [-3.187, -2.566, 7.388], [-3.188, -9.775, 7.428], [-3.188, -5.238, 9.046], [-6.378, -5.215, 9.098], [-6.375, -10.299, 9.199], [-6.376, -1.989, 9.174], [-3.187, -7.175, 9.168], [-6.378, -7.162, 9.206], [-6.375, -0.018, 9.297], [-3.188, -1.93, 9.343], [-4.775, -4.65, 10.105], [-1.603, -4.648, 10.105], [-4.846, -2.696, 10.152], [-1.529, -2.693, 10.152], [-4.79, -7.735, 10.195], [-7.962, -7.737, 10.201], [-4.791, -9.753, 10.291], [-7.96, -9.757, 10.294], [-3.197, -0.749, 12.03], [-3.191, -5.266, 11.989], [-6.38, -5.572, 12.194], [-3.196, -9.129, 12.36], [-6.386, -2.082, 12.519], [-4.753, -3.78, 14.591], [-1.631, -3.784, 14.592], [-7.98, -7.116, 14.647], [-4.78, -7.115, 14.652], [-1.647, -0.056, 14.876], [-4.737, -0.057, 14.876], [-6.369, -1.886, 17.134], [-6.379, -8.905, 17.24], [-3.198, -5.426, 17.132], [-3.183, -2.101, 17.069], [-3.191, -8.707, 17.206], [-6.389, -5.418, 17.182], [-4.777, -3.653, 19.581], [-1.596, -0.234, 19.494], [-7.993, -7.103, 19.69], [-4.782, -0.225, 19.48], [-4.775, -7.122, 19.66], [-1.583, -3.638, 19.6], [-6.43, -2.016, 22.082], [-6.381, -8.792, 22.064], [-3.152, -5.414, 22.04], [-3.246, -1.808, 21.944], [-3.202, -9.048, 22.043], [-6.333, -5.363, 22.001]]}, "structure_relaxed_in_r2scan": {"lattice_angstrom": [[-6.377, 0.0, 0.0], [-3.188, -10.388, 0.0], [-3.134, -4.402, 39.512]], "species": ["Sn", "Sn", "Sn", "Sn", "Sn", "Sn", "Sn", "La", "La", "La", "La", "N", "N", "N", "Ga", "Ga", "Ga", "N", "N", "Ga", "N", "Ga", "N", "N", "N", "Ga", "Ga", "Ga", "N", "Ga", "Ga", "Ga", "Ga", "N", "N", "N", "N", "N", "N", "N", "Ga", "Ga", "Ga", "Ga", "Ga", "N", "Ga", "N", "Ga", "N", "Ga", "N", "Ga", "N", "Ga", "N", "Ga", "N", "Ga", "N", "Ga", "N", "Ga", "N", "Ga", "N", "Ga", "N", "Ga", "N", "Ga", "N", "Ga", "N", "Ga", "N", "Ga", "N", "Ga", "N", "Ga", "N", "Ga", "N", "Ga", "N", "Ga", "N", "Ga", "N", "Ga", "N", "Ga", "N", "Ga", "N", "Ga", "N", "Ga", "N", "Ga", "N", "Ga", "N", "Ga", "N", "Ga", "N", "Ga", "Ga", "Ga", "Ga", "N", "N", "N", "N", "N", "N", "Ga", "N", "Ga", "Ga", "Ga", "N", "Ga", "Ga", "Ga", "N", "N", "N", "Ga", "N", "N", "N", "Ga", "Ga", "Ga", "Ga", "N", "N", "La", "La", "La", "La", "Sn", "Sn", "Sn", "Sn", "Sn", "Sn", "Sn", "Sn", "Sn", "Sn", "La", "La", "La", "Sn", "Sn", "Sn", "Sn", "Sn", "Sn", "Sn", "Sn", "Sn", "La", "La", "La"], "cartesian_positions_angstrom": [[-8.077, -9.742, -15.09], [-1.611, -2.71, -15.005], [-4.9, -2.708, -14.994], [-4.932, -9.689, -14.954], [-4.828, -6.254, -14.781], [-8.014, -6.282, -14.741], [-3.259, -4.64, -12.624], [-3.319, -1.162, -12.499], [-3.204, -8.496, -12.307], [-6.351, -7.737, -12.023], [-6.474, -3.268, -12.029], [-7.762, -9.699, -11.853], [-1.576, -1.982, -10.266], [-4.806, -1.953, -10.249], [-1.588, 0.043, -10.24], [-4.743, -5.27, -10.194], [-1.653, -5.271, -10.193], [-4.797, -7.237, -10.119], [-7.949, -7.216, -10.116], [-4.784, 0.009, -10.044], [-6.379, -4.519, -9.291], [-3.187, -2.623, -9.32], [-3.201, -9.738, -9.187], [-3.2, -4.59, -9.191], [-6.358, -9.773, -9.142], [-6.38, -2.519, -9.179], [-3.182, -7.78, -9.155], [-6.377, -7.831, -9.074], [-3.188, -1.985, -7.415], [-6.378, -5.166, -7.403], [-3.192, -5.187, -7.357], [-3.175, -0.036, -7.341], [-6.386, 0.017, -7.344], [-6.379, -1.94, -7.35], [-3.188, -7.146, -7.325], [-6.375, -7.121, -7.306], [-1.588, -4.549, -6.452], [-4.793, -4.547, -6.45], [-7.965, -9.747, -6.433], [-4.784, -9.743, -6.42], [-1.608, -2.599, -6.455], [-4.77, -2.596, -6.456], [-7.973, -7.79, -6.414], [-4.779, -7.787, -6.412], [-1.591, -5.187, -4.606], [-7.972, -7.144, -4.587], [-4.787, -5.186, -4.605], [-4.782, -7.142, -4.585], [-7.971, -10.39, -4.597], [-4.78, -1.958, -4.608], [-4.782, -10.391, -4.591], [-1.597, -1.958, -4.608], [-3.188, -7.789, -3.682], [-3.188, -9.746, -3.682], [-6.377, -7.789, -3.682], [-6.377, -9.746, -3.682], [-6.377, -2.595, -3.682], [-6.377, -4.552, -3.682], [-3.188, -2.595, -3.682], [-3.188, -4.552, -3.682], [-6.377, -5.192, -1.841], [-6.377, -7.148, -1.841], [-3.188, -5.192, -1.841], [-3.188, -7.148, -1.841], [-6.377, -10.386, -1.841], [-3.188, -1.955, -1.841], [-3.188, -10.386, -1.841], [-6.377, -1.955, -1.841], [-7.971, -7.789, -0.92], [-7.971, -9.746, -0.92], [-4.783, -7.789, -0.92], [-4.783, -9.746, -0.92], [-4.783, -2.595, -0.92], [-4.783, -4.552, -0.92], [-1.594, -2.595, -0.92], [-1.594, -4.552, -0.92], [-4.783, -5.192, 0.92], [-4.783, -7.148, 0.92], [-1.594, -5.192, 0.92], [-7.971, -7.148, 0.92], [-4.783, -10.386, 0.92], [-1.594, -1.955, 0.92], [-7.971, -10.386, 0.92], [-4.783, -1.955, 0.92], [-6.377, -7.789, 1.841], [-6.377, -9.746, 1.841], [-3.188, -7.789, 1.841], [-3.188, -9.746, 1.841], [-3.188, -2.595, 1.841], [-3.188, -4.552, 1.841], [-6.377, -2.595, 1.841], [-6.377, -4.552, 1.841], [-3.188, -5.192, 3.682], [-3.188, -7.148, 3.682], [-6.377, -5.192, 3.682], [-6.377, -7.148, 3.682], [-3.188, -10.386, 3.682], [-6.377, -1.955, 3.682], [-6.377, -10.386, 3.682], [-3.188, -1.955, 3.682], [-4.782, -7.792, 4.598], [-4.781, -9.748, 4.61], [-7.972, -7.792, 4.597], [-7.973, -9.748, 4.61], [-1.599, -2.589, 4.603], [-1.593, -4.545, 4.586], [-4.778, -2.589, 4.603], [-4.783, -4.545, 4.587], [-7.968, -5.195, 6.409], [-4.785, -5.195, 6.41], [-4.795, 0.003, 6.456], [-1.582, 0.003, 6.456], [-7.977, -7.15, 6.433], [-4.777, -7.149, 6.434], [-4.771, -1.948, 6.449], [-1.604, -1.948, 6.448], [-3.187, -4.516, 7.3], [-6.377, -4.551, 7.323], [-6.376, -2.591, 7.342], [-6.377, -9.735, 7.359], [-6.377, -7.777, 7.354], [-3.188, -7.818, 7.367], [-3.187, -2.56, 7.406], [-3.188, -9.768, 7.414], [-3.187, -5.23, 9.057], [-6.377, -5.204, 9.141], [-6.376, -10.286, 9.195], [-6.376, -1.993, 9.167], [-3.188, -7.161, 9.17], [-6.379, -7.152, 9.191], [-6.377, -0.02, 9.299], [-3.186, -1.928, 9.309], [-4.767, -4.646, 10.123], [-1.608, -4.645, 10.129], [-4.847, -2.686, 10.182], [-1.526, -2.682, 10.182], [-4.803, -7.706, 10.233], [-7.953, -7.711, 10.237], [-4.795, -9.755, 10.272], [-7.959, -9.758, 10.271], [-3.207, -0.769, 12.0], [-3.188, -5.329, 11.964], [-6.373, -5.697, 12.308], [-3.202, -9.143, 12.354], [-6.384, -2.067, 12.559], [-4.766, -3.785, 14.636], [-1.604, -3.76, 14.635], [-7.999, -7.202, 14.78], [-4.762, -7.21, 14.786], [-1.654, -0.103, 14.853], [-4.738, -0.088, 14.875], [-6.393, -1.979, 17.211], [-6.4, -8.913, 17.312], [-3.198, -5.47, 17.193], [-3.203, -2.004, 17.146], [-3.22, -8.914, 17.278], [-6.387, -5.434, 17.244], [-4.79, -3.64, 19.665], [-1.607, -0.284, 19.667], [-7.971, -7.194, 19.685], [-4.79, -0.258, 19.647], [-4.781, -7.184, 19.69], [-1.592, -3.621, 19.67], [-6.433, -2.001, 22.229], [-6.378, -8.895, 22.176], [-3.187, -5.414, 22.08], [-3.251, -1.892, 22.143], [-3.192, -8.943, 22.11], [-6.368, -5.46, 22.052]]}}], "notes_on_the_results": {"notes": ["the search could add or remove atoms at the chemical potentials given, as if from a reservoir, and the interface energy includes what that gained; had the two crystals been their only source, with pure elements left over, the same cells would give 1.76 J/m², or less if those elements reacted in turn"]}, "run_times": ["structure search with the learned potential PET-MAD (169 atoms): 871 s on 16 vCPUs (AMD EPYC).", "r²SCAN relaxation in our DFT code (169 atoms): 375 s on 16 vCPUs (AMD EPYC).", "r²SCAN single point in our DFT code (169 atoms): 1,505 s on 16 vCPUs (AMD EPYC)."]}